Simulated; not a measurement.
{"formula": "Ba3SmInS6", "space_group": "R-3c", "property": "lattice thermal conductivity", "of": {"temperature_K": 600}, "method": {"name": "the phonons' Boltzmann equation with three-phonon, four-phonon and isotope scattering, and wave-like tunnelling between branches, on forces from r²SCAN+rVV10", "program": "Our DFT code, phono3py 4.13 and FourPhonon 1.3, with our own scripts for the force constants", "known_error": "In our test of r²SCAN near 300 K on 7 crystals with such strongly damped phonons, it was typically a factor of 1.4 from the measured value, and mostly too low."}, "notes": ["The conductivity is a mean over directions, for the perfect lattice as it is at 0 K, whether or not that survives to this temperature.", "The force constants were fitted to the forces in 64 randomly displaced supercells, with Born charges found by perturbation theory in our DFT code with r²SCAN.", "The strongest bonds set the cubic forces' share, which says little of a loosely held atom.", "The carriers' medians are weighted by the heat that each mode carries, and that of the free path needn't be the product of the other two. These medians follow whichever modes still carry the heat, so more scattering can raise them.", "Branches are counted from the lowest at each wavevector.", "The phonons' mesh has 375 wavevectors, and a listed mode's share of the heat is that of all its equivalent wavevectors together. The modes nearest Γ also stand for the longer waves that the mesh misses, so their shares, and those of the lowest frequencies, depend on the mesh.", "Tunnelling between branches is in the conductivity, and is left out of the shares of the heat and of the medians.", "The 4f levels of Sm, which scatter phonons and hold heat in a real crystal, are left out.", "Wavevectors q are in the reciprocal axes of the conventional cell.", "Our tests of these vibrations against measurement had no crystal with a partly filled 4f shell in the core.", "The remaining notes are on the crystal's structure and ground state.", "Sm is calculated as trivalent, with its 4f electrons held in the core, so their moment and levels are left out. Its PAW file is pslibrary's, regenerated with an added f projector that was set by agreement with VASP.", "Sm's empty 4f level may really lie below the conduction band, and narrow the gap.", "The gap in r²SCAN+rVV10 is usually too narrow, unless a real 4f level lies inside it."], "caution": "Some of these results are doubtful; see the notes after them.", "values": {"conductivity_W_per_m_K": 1.1, "conductivity_by_axis_W_per_m_K": {"a": 0.92, "b": 0.92, "c": 1.3}, "isotopically_pure_conductivity_W_per_m_K": 1.1, "conductivity_in_100_nm_grains_W_per_m_K": 0.88, "conductivity_by_axis_within_one_100_nm_grain_W_per_m_K": {"a": 0.77, "b": 0.77, "c": 1.1}, "frequency_below_which_heat_is_carried_in_100_nm_grains_cm-1": {"50%": 44, "90%": 150}, "percent_of_heat_by_the_lowest_three_branches_in_100_nm_grains": 69, "lattice_thermal_diffusivity_mm2_per_s": 0.7, "isochoric_heat_capacity_MJ_per_m3_K": 1.52, "heat_carriers": {"median_free_path_nm": 16, "median_speed_km_per_s": 2.4, "median_lifetime_ps": 6.0, "percent_of_heat_capacity_that_carries_half_the_heat": 0.49}, "frequency_below_which_heat_is_carried_cm-1": {"50%": 35, "90%": 128}, "percent_of_heat_by_frequency_cm-1": {"0 to 25": 28, "25 to 50": 40, "50 to 75": 14, "75 to 100": 4, "100 to 125": 3, "125 to 150": 2, "150 to 175": 1, "175 to 200": 1, "200 to 225": 3, "over 225": 3}, "percent_of_heat_by_branch": {"1": 21, "2": 26, "3": 29, "4": 2, "5": 2, "6": 1, "7 to 66": 20}, "modes_that_carry_the_most_heat": [{"branch": 3, "at": "q = (1/5, 0, 0)", "equivalent_wavevectors": 6, "frequency_cm-1": 27, "speed_km_per_s": 4.2, "lifetime_ps": 14, "percent_of_heat": 6.9}, {"branch": 3, "at": "q = (0, 0, 1/5)", "equivalent_wavevectors": 2, "frequency_cm-1": 24, "speed_km_per_s": 4.9, "lifetime_ps": 34, "percent_of_heat": 5.5}, {"branch": 1, "at": "q = (1/5, 0, 0)", "equivalent_wavevectors": 6, "frequency_cm-1": 15, "speed_km_per_s": 2.4, "lifetime_ps": 25, "percent_of_heat": 3.9}, {"branch": 2, "at": "q = (1/5, 0, 0)", "equivalent_wavevectors": 6, "frequency_cm-1": 15, "speed_km_per_s": 2.4, "lifetime_ps": 23, "percent_of_heat": 3.5}, {"branch": 3, "at": "q = (1/5, 0, 1/5)", "equivalent_wavevectors": 6, "frequency_cm-1": 35, "speed_km_per_s": 4.2, "lifetime_ps": 9.2, "percent_of_heat": 3.5}, {"branch": 2, "at": "q = (0, 1/5, 1/5)", "equivalent_wavevectors": 6, "frequency_cm-1": 22, "speed_km_per_s": 2.6, "lifetime_ps": 23, "percent_of_heat": 3.4}, {"branch": 2, "at": "q = (1/5, 0, 1/5)", "equivalent_wavevectors": 6, "frequency_cm-1": 21, "speed_km_per_s": 2.6, "lifetime_ps": 21, "percent_of_heat": 3.1}, {"branch": 3, "at": "q = (0, 1/5, 1/5)", "equivalent_wavevectors": 6, "frequency_cm-1": 34, "speed_km_per_s": 4.1, "lifetime_ps": 8.1, "percent_of_heat": 2.9}], "heat_capacity_weighted_anharmonic_linewidth_percent_of_frequency": 6.2, "cubic_forces_at_classical_thermal_displacements_percent_of_harmonic": 26, "four_phonon_percent_of_heat_carrying_phonons_scattering": 7, "tunnelling_percent_of_conductivity": 24}, "structure": {"cell": {"a": 12.119, "c": 13.909}, "sites": [["Ba", "18e", 0.38, 0, 0.25], ["Sm", "6a", 0, 0, 0.25], ["In", "6b", 0, 0, 0], ["S", "36f", 0.0271, 0.1847, 0.3847]], "relaxed_in": "r²SCAN+rVV10", "starting_structure": "a measured one from the Crystallography Open Database"}, "ground_state": {"method": "r²SCAN+rVV10", "program": "our DFT code", "energy_above_hull_meV_per_atom": 0, "magnetic_order_without_4f_moments": "none"}, "notes_on_the_results": {"notes": ["The conductivity would be 6% higher without four-phonon scattering, and unchanged in the relaxation-time approximation.", "Our own correction for the longest sound waves, which phono3py's mesh samples poorly, gives 12% of the conductivity.", "The grains' walls are taken to scatter every phonon. The conductivity in grains includes 0.26 W/(m K) of tunnelling, which was calculated again with the walls' scattering added to the modes' widths. The values by axis within one grain include tunnelling.", "Tunnelling isn't calculated again for the mean values without four-phonon scattering and with one isotope of each element, but is held at 0.26 W/(m K).", "By the fitted force constants, the lowest optical mode at Γ is 61 cm⁻¹, with 49% of its kinetic energy on Sm, 35% on Ba and 16% on S; and the lowest mode of the waves that double the cell, at q = (1/2, 0, 1/2), is 43 cm⁻¹, moving the atoms mostly perpendicular to c, with 51% of its kinetic energy on Ba, 20% on Sm, 19% on S and 10% on In. A mode can be low because its atoms are heavy, so these shares needn't show which atom is held most loosely.", "At 600 K its phonons are strongly damped. Heat then also shifts their frequencies, which is left out, and can change the value by a third or more.", "A separate calculation of its harmonic spectrum, by frozen waves, found no imaginary mode at its own wavevectors."]}, "run_times": {"this_property": ["Drawing of randomly displaced supercells: 2 s on 4 vCPUs (AMD EPYC).", "Our DFT code, r²SCAN+rVV10 single point, 68 runs: from 12 s (88 atoms, 2 k-points) to 69 s (110 atoms, 2×2×2 k-mesh) on 16 vCPUs, summing to 27 min.", "Our DFT code, r²SCAN DFPT permittivity and Born charges with their ground state (22 atoms, 32 k-points, 144-point k-mesh for the field's response in a reduced basis): 3.9 min on 16 vCPUs (AMD EPYC).", "phono3py and FourPhonon, phonon Boltzmann transport with three-phonon scattering and randomly sampled four-phonon processes, after a fit of force constants to given forces (22 atoms, 375 three-phonon q-points): 5.6 min on 16 vCPUs (AMD EPYC).", "Together these used 9.8 vCPU-hours."]}}